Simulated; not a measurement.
{"formula": "Ru3Al2Ge", "space_group": "Cmmm", "property": "orbital make-up of the electronic states", "method": {"name": "r²SCAN, with Löwdin's projections of the states", "program": "our DFT code", "known_error": "In our tests on 61 crystals, our DFT code and VASP agreed within 0.05 eV on a centre and 1 point on a share nine times in ten, but another choice of orbitals often changes a share by 10 to 60% of itself, and typically moves a centre by 0.1 eV, or by 0.3 for an early metal's d and 0.7 for a metal's p."}, "notes": ["Our DFT code projects the states on free atoms' orbitals, made orthogonal by Löwdin's method, and our own script averages over energy, so counts and shares are approximate.", "A shell's centre is the mean energy of the middle 80% of its filled states, over all its element's atoms, and its marks are the means around their 10% and 90% points. Its count includes its share of the bonds, so a formally empty shell has one too.", "Energies are from the Fermi level, and states are counted down to −12 eV, or −17 for Al 3p, Ge 4s and Ge 4p. A shell may have gaps between its marks, so its centre is a mean and needn't be a level. Weight in a distant band can pull a mark far out, and the centre too.", "Densities of states are of both spins, and are converged to about 5%, except beside narrow peaks and in dips. Those at the Fermi level are averaged over about 0.1 eV, so beside a steep edge they take in its tail.", "The rest of the states lies in shells that aren't named, such as most elements' outer s, or in no orbital, as between the atoms. Most metals' empty p shells aren't projected on, so their neighbours' counts and shares take in part of that weight."], "values": {"filled_shells": {"Ru 4d": {"electrons_per_atom": 7.6, "centre_eV": -2.29, "lower_mark_eV": -5.2, "upper_mark_eV": -0.5}, "Al 3p": {"electrons_per_atom": 2.0, "centre_eV": -3.95, "lower_mark_eV": -7.8, "upper_mark_eV": -1.1}, "Ge 4s": {"electrons_per_atom": 1.2, "centre_eV": -9.94, "lower_mark_eV": -11.5, "upper_mark_eV": -6.5}, "Ge 4p": {"electrons_per_atom": 2.6, "centre_eV": -4.5, "lower_mark_eV": -7.4, "upper_mark_eV": -1.5}}, "states_at_the_fermi_level_per_eV_per_atom": 0.6, "mean_states_per_eV_per_atom_in_ranges_from_the_fermi_level": {"−1.5 to 0 eV": 1.09, "−0.3 to 0 eV": 0.74, "0 to 0.3 eV": 0.4, "0 to 1.5 eV": 0.21}, "shares_at_the_fermi_level_percent": {"Ru 4d": 86, "Al 3p": 7, "Ge 4p": 3, "the rest": 4}, "states_at_the_fermi_level_per_eV_per_atom_of_its_element": {"Ru 4d": 1.03, "Al 3p": 0.12, "Ge 4s": 0.008, "Ge 4p": 0.11}}, "structure": {"cell": {"a": 4.216, "b": 12.645, "c": 2.99}, "sites": [["Ru", "2a", 0, 0, 0], ["Ru", "4i", 0, 0.3376, 0], ["Al", "4j", 0, 0.171, 0.5], ["Ge", "2c", 0.5, 0, 0.5]], "relaxed_in": "r²SCAN", "starting_structure": "a calculated one from the Alexandria database"}, "ground_state": {"method": "r²SCAN", "program": "our DFT code", "energy_above_hull_meV_per_atom": 0, "magnetic_order": "none"}, "notes_on_the_results": {"notes": ["Within 1.5 eV of the Fermi level the density of states, per eV and atom and averaged over about 0.1 eV, is highest (1.43) at −1.05 eV. It stays above half of that from −2.43 to −0.08 eV, which reaches beyond those 1.5 eV. Within 1.5 eV of the Fermi level it is lowest (0.14) at +1.15 eV."]}, "run_times": {"this_property": ["Our DFT code, r²SCAN single point with density of states (6 atoms, 972 k-points, 6,358-point k-mesh for the density of states): 18 s on 16 vCPUs (AMD EPYC)."]}}